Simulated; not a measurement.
{"formula": "Ta4NbMo5", "space_group": "P4/mmm", "property": "plasma frequency and Fermi velocity", "method": {"name": "r²SCAN", "program": "The DFT code and BoltzTraP2 26.3.1", "known_error": "In our tests on 28 metals, its plasma frequencies missed the measured ones by 13% in the median and were mostly too high, most of all in the magnets Fe and FeSn, at 1.7 and 2.6 times the measured."}, "notes": ["BoltzTraP2 interpolated the bands from 14558 irreducible k-points. The sums over the Fermi surface are at 300 K, without spin–orbit coupling. The plasma frequency is Drude's, unscreened. All electrons are taken to have one mean free path λ, which isn't calculated. Correlations that make electrons heavier are left out."], "values": {"plasma_frequency_eV": 7.75, "rms_fermi_velocity_1e5_m_per_s": 8.33, "resistivity_times_mean_free_path_1e-16_ohm_m2": 7.18, "lowest_plasma_frequency_eV": 7.36, "highest_plasma_frequency_eV": 7.94, "resistivity_times_mean_free_path_along_best_axis_1e-16_ohm_m2": 6.83, "resistivity_times_mean_free_path_along_worst_axis_1e-16_ohm_m2": 8.0}, "structure": {"cell": {"a": 3.215, "c": 16.088}, "sites": [["Ta", "2g", 0, 0, 0.2002], ["Ta", "2g", 0, 0, 0.4], ["Nb", "1a", 0, 0, 0], ["Mo", "1d", 0.5, 0.5, 0.5], ["Mo", "2h", 0.5, 0.5, 0.0999], ["Mo", "2h", 0.5, 0.5, 0.3]], "relaxed_in": "r²SCAN", "starting_structure": "a calculated one from the Alexandria database"}, "ground_state": {"method": "r²SCAN", "program": "dft", "energy_above_hull_meV_per_atom": 3, "magnetic_order": "none"}, "notes_on_the_results": {"notes": ["The plasma frequency is 7.94 eV in the ab plane and 7.36 along c, with a root mean square of 7.75. On their own k-mesh, these sums have 0.55 states per eV and atom at the Fermi level.", "The resistivity times λ is 6.83 × 10⁻¹⁶ Ω m² in the ab plane and 8.00 along c, with a harmonic mean of 7.18."]}, "run_times": {"this_property": ["r²SCAN single point with band energies (10 atoms, 288 k-points, bands at 56 k-points): 15 s on 4 vCPUs (AMD EPYC).", "r²SCAN single point with band energies, 27 runs (10 atoms, 288 k-points): from 8 s (bands at 132 k-points) to 39 s (bands at 1,323 k-points) on 16 vCPUs, summing to 11 min.", "BoltzTraP2, band interpolation and Boltzmann transport, 5 runs (10 atoms, 15 bands): from 13 s (132 irreducible k-points) to 53 s (1,965 irreducible k-points) on 4 vCPUs (AMD EPYC), summing to 2.0 min.", "BoltzTraP2, band interpolation and Boltzmann transport, 2 runs (10 atoms, 15 bands): 2.4 min (5,400 irreducible k-points) and 24 min (14,558 irreducible k-points) on 32 vCPUs (AMD EPYC).", "Together these used 17 vCPU-hours."]}}